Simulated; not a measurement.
{"formula": "AlTi2O4", "space_group": "I-4", "property": "vacancy", "of": {"defect": "O vacancy", "charge": 0}, "method": {"name": "r²SCAN+U (U = 1.4 eV on Ti) supercell, relaxed in a fixed cell", "program": "dft", "known_error": ""}, "notes": ["Only the neutral defect was calculated, though in a crystal with a gap a charged one may cost less.", "An element's sites are numbered in the order in which the structure lists them.", "The remaining notes are on the crystal's structure and ground state.", "r²SCAN+U can choose the wrong magnetic order, or give one to a crystal that really has none.", "A U can give moments to a compound with one d electron that really has none, as it does the metal SrVO₃, and VO₂, whose ions really pair.", "With a U, an order of the d orbitals can distort a crystal far more than it really does."], "caution": "Some of these results are doubtful; see the notes after them.", "structure": {"cell": {"a": 5.915, "c": 8.44}, "sites": [["Al", "2a", 0, 0, 0], ["Al", "2c", 0, 0.5, 0.25], ["Ti", "8g", 0.0006, 0.2431, 0.6255], ["O", "8g", 0.0073, 0.2463, 0.8763], ["O", "8g", 0.0078, 0.7417, 0.3744]], "relaxed_in": "r²SCAN+U (U = 1.4 eV on Ti)", "starting_structure": "a calculated one from the Open Quantum Materials Database"}, "values": {"formation_energy_with_its_atom_put_in_its_element_eV": null, "element_as": null, "change_of_net_moment_muB": null}, "ground_state": {"method": "r²SCAN+U", "program": "dft", "energy_above_hull_meV_per_atom": 12, "magnetic_order": "antiferromagnetic"}, "notes_on_the_results": {"notes": ["Those differ slightly, which adds to the error of any difference between the runs, and can by itself fail a check.", "Its energy isn't settled. The crystal itself has a lower form, into which the defect lets it relax. With the atom put back, the supercell of 112 atoms relaxes to 5 meV per atom under the crystal, or 0.62 eV in all. There O has moved furthest, by 0.14 Å, and to within 0.1 Å the space group is P2_1. It changes how the orbitals are filled over 5.0 Å away, so the supercell has left the crystal's state. In a supercell of 112 atoms that repeats every 11.8 Å, the calculation gave 6.38 eV for the vacancy on O2, against O₂'s fitted energy. The vacancy is set against the supercell relaxed without it, which lies 0.62 eV under the undistorted crystal. A lone vacancy's energy in this crystal may be very different, so nothing here counts as a value. A learned potential (PET-OMat) gave DFT its first guess.", "The remaining notes are on the crystal's structure and ground state.", "The crystal's structure is within 0.1 Å of space group Fd-3m.", "The crystal's relaxation began in space group Fd-3m with 14 atoms in the primitive cell, and didn't keep that symmetry.", "Learned potentials relaxed some other structures of this formula and put them higher, and DFT didn't calculate them, so one may still be lower.", "The lowest calculated mixture of competing phases rests on the fitted energy of Ti, with which that metal's compounds are usually off by 0.1 eV for each of its atoms, and seldom by over 0.3. Alloys and other metal-rich compounds of Ti are left out in r²SCAN+U, and one of them might lower the mixture."]}, "run_times": {"this_property": ["The learned potential PET-OMat, relaxations of a supercell with a vacancy (111 atoms, 4 defect positions): 2.4 min on 16 vCPUs (AMD EPYC).", "r²SCAN+U relaxation in a fixed cell, 13 runs (2×2×2 k-mesh, spin-polarised): from 5.7 min (111 atoms, 20 steps) to 23 min (111 atoms, 25 steps) on 16 vCPUs, summing to 3.2 h.", "r²SCAN+U single point, 5 runs (spin-polarised): from 8 s (28 atoms, 32 k-points) to 23 min (112 atoms, 48 k-points) on 16 vCPUs, summing to 44 min.", "r²SCAN+U relaxation in a fixed cell (111 atoms, 2×2×2 k-mesh, spin-polarised, 42 steps): 4.7 h on 16 vCPUs (Intel Xeon).", "Together these used 138 vCPU-hours.", "Its runs, timed or not, include those on the perfect crystal, but not any shared ones behind its element's energy."]}}